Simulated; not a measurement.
{"formula": "C12H6N4O2Zn", "space_group": "Pc", "property": "Seebeck coefficient against doping and temperature", "of": {"carriers": "holes"}, "method": {"name": "Boltzmann equation at a constant relaxation time, on HSE06's bands with spin–orbit coupling, as our own script fitted them to its levels and r²SCAN's", "program": "The DFT code and BoltzTraP2 26.3.1", "known_error": "In our only tests with gaps over 1 eV in r²SCAN, on three oxides and TiCoSb, whose gaps reach 2.2 eV, it fell short of all 14 measured coefficients, typically by a third. Our checks add no k-points between the lines that a note describes, so a value can occasionally be off by several times what they show, above all where many bands cross near an edge, as in a supercell."}, "notes": ["Each mass is that of one parabolic band with as many holes and the same conductivity or Seebeck coefficient.", "While one sign of carrier conducts, the coefficient depends on how the relaxation time changes with energy, and not on its length. The second set of values has scattering in proportion to the density of states, which in doped crystals missed measurements by more, nearly always falling short, and sometimes had the wrong sign.", "The highest power factor is sought among the dopings of 10¹⁷ to 10²¹ per cm³ that give the coefficient the carriers' own sign, and leave the Fermi level within 0.5 eV of the gap.", "Doping only moves the Fermi level in the static crystal's bands, which is crude at 10²¹ per cm³. Phonon drag and polarons are left out, and whether the crystal can be so doped or so heated isn't calculated.", "The remaining notes are on the crystal's structure and ground state.", "The gap in r²SCAN+rVV10 is typically 20 to 30% too narrow, by our tests."], "caution": "Some of these results are doubtful; see the notes after them.", "values": {"net_doping_per_cm3": [1e+18, 1e+19, 1e+20, 1e+21], "seebeck_coefficient_microvolt_per_K": {"300 K": [586, 388, 194, 41], "600 K": [654, 456, 259, 78], "900 K": [691, 493, 295, 105]}, "seebeck_coefficient_with_scattering_by_density_of_states_microvolt_per_K": {"300 K": [563, 366, 177, 17], "600 K": [632, 433, 236, 52], "900 K": [667, 469, 271, 83]}, "seebeck_coefficient_by_axis_microvolt_per_K": {"best conducting": {"300 K": [590, 392, 198, 49], "600 K": [662, 464, 267, 90], "900 K": [702, 503, 306, 116]}, "second": {"300 K": [584, 385, 191, 21], "600 K": [642, 443, 245, 46], "900 K": [669, 471, 272, 68]}, "third": {"300 K": [500, 301, 102, null], "600 K": [null, null, null, null], "900 K": [null, null, null, null]}}, "conductivity_over_relaxation_time_1e18_per_ohm_m_s": {"300 K": [0.014, 0.14, 1.4, 11], "600 K": [0.013, 0.13, 1.3, 10], "900 K": [0.012, 0.12, 1.1, 9.5]}, "conductivity_over_relaxation_time_by_axis_1e18_per_ohm_m_s": {"best conducting": {"300 K": [0.028, 0.28, 2.7, 24], "600 K": [0.026, 0.26, 2.6, 23], "900 K": [0.024, 0.24, 2.4, 22]}, "second": {"300 K": [0.015, 0.15, 1.4, 9.8], "600 K": [0.013, 0.12, 1.2, 8.4], "900 K": [0.01, 0.1, 1.0, 7.0]}, "third": {"300 K": [0.00086, 0.0083, 0.058, null], "600 K": [null, null, null, null], "900 K": [null, null, null, null]}}, "fermi_level_below_the_valence_band_top_eV": {"300 K": [-0.12, -0.06, 0.01, 0.17], "600 K": [-0.28, -0.16, -0.04, 0.16], "900 K": [-0.47, -0.29, -0.1, 0.14]}, "conductivity_mass_in_electron_masses": {"300 K": [2.0, 2.0, 2.0, 2.5], "600 K": [2.2, 2.2, 2.2, 2.7], "900 K": [2.4, 2.5, 2.5, 3.0]}, "seebeck_mass_in_electron_masses": {"300 K": [2.1, 2.0, 2.0, 1.4], "600 K": [1.7, 1.7, 1.7, 1.4], "900 K": [1.5, 1.5, 1.5, 1.3]}, "highest_power_factor_over_relaxation_time_1e10_W_per_m_K2_s": {"300 K": 5.4, "600 K": 10, "900 K": 14}, "doping_at_that_power_factor_per_cm3": {"300 K": 1e+20, "600 K": 3e+20, "900 K": 4e+20}, "seebeck_coefficient_at_that_power_factor_microvolt_per_K": {"300 K": 163, "600 K": 173, "900 K": 178}, "gap_of_these_bands_eV": 3.09}, "structure": {"cell": {"a": 4.766, "b": 10.628, "c": 10.413, "beta": 100.11}, "sites": [["Zn", "2a", -0.0048, 0.1453, -0.0009], ["C", "2a", 0.0223, 0.041, 0.7297], ["C", "2a", 0.0879, 0.7317, 0.2223], ["C", "2a", 0.1439, 0.5015, 0.2208], ["C", "2a", 0.1538, 0.1503, 0.6805], ["C", "2a", 0.2046, 0.3774, 0.6764], ["C", "2a", 0.2509, 0.3965, 0.1707], ["C", "2a", 0.3404, 0.1382, 0.5892], ["C", "2a", 0.3864, 0.6348, 0.0817], ["C", "2a", 0.4247, 0.4079, 0.0743], ["C", "2a", 0.4509, 0.2434, 0.5403], ["C", "2a", 0.4966, 0.475, 0.5332], ["C", "2a", 0.5352, 0.2932, 0.0195], ["O", "2a", 0.398, 0.1908, 0.0115], ["O", "2a", 0.7757, 0.301, 0.9837], ["N", "2a", 0.8126, 0.0776, 0.3524], ["N", "2a", 0.83, 0.1407, 0.2488], ["N", "2a", 0.9311, 0.0364, 0.8442], ["N", "2a", 0.9605, 0.0691, 0.1692], ["H", "2a", 0.0107, 0.4934, 0.2949], ["H", "2a", 0.2059, 0.3041, 0.2061], ["H", "2a", 0.3986, 0.0457, 0.5583], ["H", "2a", 0.5924, 0.233, 0.4701], ["H", "2a", 0.6355, 0.4672, 0.4616], ["H", "2a", 0.9368, 0.2796, 0.788]], "relaxed_in": "r²SCAN+rVV10", "starting_structure": "a measured one from the Crystallography Open Database"}, "ground_state": {"method": "r²SCAN+rVV10", "program": "dft", "energy_above_hull_meV_per_atom": 232, "magnetic_order": "none"}, "notes_on_the_results": {"notes": ["The bands are r²SCAN's, corrected by a fit to HSE06's own levels at 36 k-points. Near the edges the fit misses a point that is left out of it by about 1 meV, on average.", "The bands have a gap of 3.09 eV, against a gap of 2.48 eV in r²SCAN with spin–orbit coupling.", "Within 0.3 eV of their top, the valence bands have maxima at the zone-boundary point k = (0.5, 0, 0) (one valley) and at the zone-boundary point k = (0.5, 0, −0.5) (one valley, in one spin–orbit branch, 0.17 eV lower). Here k is in the reciprocal axes of the conventional cell. Valleys with a barrier of under 15 meV between them count as one. Where the coupling parts the spins, a valley that is named for a point may lie beside it. Where two bands cross, the interpolation can make the crossing look like a valley.", "The sums count the calculated bands' states within 1.2 eV of the band edges, with BoltzTraP2's limit on the Fermi function's argument (fd._FD_XMAX) set to 60. For the second set, our script finds the mean squared velocity at each energy in bins of 0.005 meV, on up to eight randomly shifted k-meshes.", "BoltzTraP2 interpolated the bands from 224 k-points that symmetry leaves distinct, and misses further points near the edges by about 3 meV. The crystal's lattice planes lie up to 10.6 Å apart, so each k-point near a band edge was put on a line of 12 across the zone, at right angles to those planes. As a check, the sums were repeated with lines of half as many, and with a Fourier series that is smoother from one line to the next, each time with other random shifts. That changes the given tables of Seebeck coefficients and conductivities by 4% or less, with a coefficient's size taken as at least 86 μV/K and at most 500. The values along an axis are null wherever it conducts under 2% as well as the best, since the fit's errors of a few meV can exceed the bands' own dispersion along it.", "The values without an axis are for grains of all orientations side by side. In so low a symmetry the axes are the conductivity's principal ones, which are found anew at each doping and temperature. It can conduct under 5% as well along the third as it does at best, so the coefficient there is of little use."]}, "run_times": {"this_property": ["r²SCAN single point, 2 runs (50 atoms): 14 s (20 k-points) and 35 s (84 k-points) on 16 vCPUs (AMD EPYC).", "r²SCAN single point with band energies, 2 runs (50 atoms, 20 k-points): 26 s (bands at 50 k-points) and 32 s (bands at 67 k-points) on 16 vCPUs (AMD EPYC).", "r²SCAN+SOC single point with band energies, 5 runs (50 atoms, 20 k-points): from 17 s (bands at 6 k-points) to 2.2 min (bands at 30 k-points) on 16 vCPUs, summing to 7.0 min.", "Gaussian-process model of a hybrid's correction to the bands, 3 runs: 1 s each on 4 vCPUs (AMD EPYC), summing to 3 s.", "HSE06+SOC single point with band energies, 4 runs (50 atoms, 8 k-points, light settings): from 3.7 min (bands at 9 k-points) to 5.8 min (bands at 6 k-points) on 32 vCPUs (Intel Xeon), summing to 20 min.", "r²SCAN+SOC single point with band energies, 2 runs (50 atoms, 20 k-points, bands at 67 k-points): 4.8 to 5.1 min each on 16 vCPUs (Intel Xeon).", "BoltzTraP2, band interpolation and Boltzmann transport, 3 runs (50 atoms, 16 bands): from 10 s to 10 s (both of those: 224 irreducible k-points) on 4 vCPUs (AMD EPYC), summing to 30 s.", "BoltzTraP2, band interpolation and search for valleys (50 atoms, 16 bands, 96 irreducible k-points): 2 s on 4 vCPUs (AMD EPYC).", "Together these used 16 vCPU-hours."]}}